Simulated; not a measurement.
{"material": "amorphous Si₆₇La₂₃Al₁₀ oxynitride with 29% N", "family": "silicate glasses and oxynitrides", "design": {"base": "Si", "second": "Al", "second_percent": 10, "third": "La", "third_percent": 23, "fourth": null, "fourth_percent": 0, "nitrogen": 29}, "nominal_atomic_percent": {"Al": 3.84, "La": 8.84, "N": 17.86, "O": 43.72, "Si": 25.74}, "method": "One cell of this glass, which learned potentials quenched from the melt and DFT then relaxed. One cell's values scatter about the glass's. Springs kept the hot anions from pairing. So fast a quench leaves more disorder than a real glass has, and the composition may really crystallise or unmix. VASP then calculated the cells in r²SCAN+rVV10 at one k-point, without spin. A cell counts as relaxed if no force is over 0.15 eV/Å. A learned potential proposes how the ions follow a strain or a field, and directions in which it slides are pinned. That can leave one cell's modulus a fifth too high. The moduli are Voigt's averages, an upper bound. Neighbours are counted within 1.32 times the cation's usual distance to its three nearest anions, and their means are over the cations. The mean bond length averages each kind of bond's median. The formation energy is from the elements' crystals and molecules, whose runs had their own cutoff and k-meshes, with no correction. The electrons' responses are plain r²SCAN's. The spectrum is of independent electrons on a finer mesh, with the empty bands raised by HSE06's shift. Tauc's line is fitted where α is 30,000 to 200,000 per cm, and no gap is given where it ends well below the cells' lowest transitions. The index is at 633 nm, from ε∞ in a finite field, with that spectrum's dispersion.", "check_against_measurements": {"summary": "Against measurements on dense films and bulk glasses of oxides and oxynitrides, this method's mean error, and its root-mean-square error in a change, were: density 1% low and 5% (45 cases); Young's modulus 18% low and 21% (29 cases); index 1% high and 3% (34 cases); dielectric constant κ 3% low and 37% (76 cases); Tauc gap 13% low and 23% (31 cases, and 1 with no value). Over amorphous materials of all sorts, they were 1% high and 2% for 50 bond lengths, and 1% high and 13% for 53 coordination numbers. No formation energy or thermal conductivity was compared.", "properties": {"density": {"bar": "met", "least_change_taken_as_resolved": "12%"}, "Young's modulus": {"bar": "missed, with an error in a change of 21% (23% among films), against a bar of 11% and 64% for predicting no change", "least_change_taken_as_resolved": "26%"}, "refractive index": {"bar": "missed, with an error in a change of 4.1% among films, against a bar of 3.5% and 19% for predicting no change", "least_change_taken_as_resolved": "7%"}, "dielectric constant κ": {"bar": "missed, with an error in a change of 37% (45% among films), against a bar of 15% and 90% for predicting no change", "least_change_taken_as_resolved": "57%"}, "Tauc gap": {"bar": "missed, with an error in a change of 23%, against a bar of 9% and 39% for predicting no change", "least_change_taken_as_resolved": "26%"}, "mean bond length": {"bar": "missed, with an error in a change of 2.7% among films, against a bar of 2% and 22% for predicting no change", "least_change_taken_as_resolved": "4%"}, "mean coordination number": {"bar": "missed, with an error in a change of 13% (15% among films), against a bar of 10% and 69% for predicting no change", "least_change_taken_as_resolved": "17%"}}}, "atoms_in_the_cell": {"Al": 4, "La": 9, "N": 17, "O": 44, "Si": 25}, "density_g_per_cm3": 3.713, "youngs_modulus_gpa": 106.814, "mean_coordination": 4.789, "mean_bond_length_angstrom": 2.008, "formation_energy_ev_per_atom": -2.632, "static_dielectric_constant": 9.588, "refractive_index": 1.8, "tauc_gap_ev": 4.798, "bulk_modulus_gpa": 76.925, "shear_modulus_gpa": 42.1, "electronic_dielectric_constant": 3.173, "hse06_gap_between_levels_at_gamma_ev": 4.639, "failures": [], "structure_from_the_learned_potential": {"cubic_cell_side_angstrom": 11.053, "positions_angstrom": {"Al": [[8.076, 6.578, 1.472], [10.122, 10.062, 5.583], [3.224, 9.915, 10.73], [3.26, 2.363, 0.587]], "La": [[4.264, 7.788, 2.182], [9.719, 4.782, 9.854], [7.684, 8.872, 3.64], [2.437, 4.421, 3.61], [6.178, 2.355, 3.818], [2.054, 7.822, 6.205], [0.338, 7.814, 2.83], [10.249, 8.989, 10.404], [6.225, 3.88, 0.139]], "N": [[4.143, 3.611, 5.67], [9.297, 0.939, 1.926], [2.992, 1.214, 10.234], [4.144, 1.366, 7.594], [4.579, 10.358, 9.568], [10.702, 8.6, 6.534], [3.218, 8.086, 10.988], [6.516, 0.017, 2.115], [5.972, 10.211, 7.31], [1.028, 3.891, 10.145], [2.716, 6.028, 9.774], [1.225, 6.406, 4.497], [5.797, 1.9, 9.793], [6.479, 6.827, 2.386], [8.235, 2.746, 5.341], [9.993, 9.759, 3.773], [7.894, 1.329, 7.778]], "O": [[2.402, 6.236, 1.667], [4.417, 8.001, 8.43], [7.315, 4.679, 3.931], [8.06, 7.573, 11.027], [5.466, 6.702, 10.448], [8.228, 5.102, 0.584], [7.525, 2.706, 1.74], [6.073, 0.816, 5.655], [0.475, 7.216, 0.221], [9.202, 7.265, 2.584], [6.83, 8.591, 9.116], [0.056, 5.971, 6.896], [0.406, 1.274, 10.853], [9.602, 3.5, 3.145], [8.674, 9.749, 1.382], [9.986, 7.198, 8.887], [0.836, 0.78, 8.329], [10.2, 3.26, 0.788], [0.164, 9.842, 1.388], [8.407, 4.207, 7.566], [7.919, 0.376, 10.553], [6.133, 5.387, 6.679], [9.64, 5.288, 4.949], [3.937, 10.195, 1.299], [0.805, 3.922, 4.989], [8.192, 2.951, 9.924], [5.257, 9.057, 3.992], [8.328, 10.339, 5.849], [3.69, 10.343, 5.851], [2.693, 8.949, 3.889], [1.546, 10.065, 10.057], [3.127, 3.774, 8.253], [1.894, 2.211, 6.485], [4.927, 5.894, 4.41], [8.466, 6.791, 6.795], [7.351, 5.918, 8.996], [10.327, 2.595, 7.262], [11.032, 0.451, 5.885], [3.538, 6.177, 6.556], [3.723, 3.846, 10.826], [1.789, 2.778, 1.513], [4.194, 0.322, 3.543], [5.227, 4.294, 2.483], [4.575, 1.813, 1.572]], "Si": [[9.14, 2.622, 1.882], [4.867, 0.262, 2.004], [7.892, 0.175, 1.151], [4.461, 1.013, 9.295], [3.924, 9.928, 4.285], [7.426, 1.598, 9.482], [8.715, 2.67, 6.937], [1.446, 0.621, 9.792], [0.491, 1.532, 6.925], [8.776, 4.04, 4.42], [7.272, 0.125, 6.704], [10.038, 7.254, 7.251], [0.639, 2.814, 0.317], [4.817, 0.208, 6.599], [4.654, 5.226, 5.944], [6.049, 5.471, 3.257], [0.184, 5.358, 5.343], [3.336, 2.791, 6.963], [10.024, 10.478, 2.276], [7.552, 5.588, 7.386], [2.036, 6.812, 0.159], [5.457, 9.314, 8.624], [3.996, 7.16, 9.773], [2.596, 4.315, 9.687], [6.969, 7.21, 9.921]]}}, "structure_relaxed_by_dft": {"cubic_cell_side_angstrom": 11.032, "positions_angstrom": {"Al": [[8.073, 6.558, 1.473], [10.113, 10.051, 5.573], [3.208, 9.915, 10.709], [3.272, 2.366, 0.592]], "La": [[4.272, 7.762, 2.151], [9.716, 4.77, 9.81], [7.678, 8.875, 3.616], [2.419, 4.389, 3.608], [6.145, 2.361, 3.82], [2.047, 7.821, 6.2], [0.349, 7.799, 2.82], [10.22, 8.987, 10.399], [6.22, 3.874, 0.136]], "N": [[4.154, 3.597, 5.644], [9.298, 0.95, 1.933], [2.992, 1.196, 10.232], [4.145, 1.364, 7.583], [4.569, 10.323, 9.539], [10.682, 8.594, 6.54], [3.181, 8.082, 10.958], [6.524, 11.029, 2.127], [5.965, 10.181, 7.283], [1.03, 3.883, 10.123], [2.699, 6.018, 9.744], [1.212, 6.39, 4.501], [5.799, 1.88, 9.784], [6.472, 6.813, 2.383], [8.22, 2.71, 5.321], [10.02, 9.74, 3.767], [7.886, 1.313, 7.759]], "O": [[2.395, 6.226, 1.668], [4.403, 7.977, 8.398], [7.277, 4.666, 3.957], [8.028, 7.58, 11.031], [5.445, 6.71, 10.451], [8.218, 5.095, 0.568], [7.507, 2.69, 1.73], [6.055, 0.81, 5.635], [0.449, 7.179, 0.22], [9.199, 7.232, 2.588], [6.824, 8.558, 9.078], [0.033, 5.955, 6.912], [0.389, 1.273, 10.831], [9.575, 3.532, 3.133], [8.692, 9.742, 1.389], [9.936, 7.191, 8.887], [0.849, 0.8, 8.309], [10.184, 3.274, 0.789], [0.201, 9.844, 1.378], [8.379, 4.198, 7.537], [7.93, 0.362, 10.53], [6.103, 5.396, 6.678], [9.6, 5.279, 4.972], [3.95, 10.172, 1.289], [0.784, 3.91, 4.993], [8.198, 2.942, 9.896], [5.258, 9.036, 3.986], [8.316, 10.305, 5.821], [3.674, 10.308, 5.842], [2.689, 8.92, 3.865], [1.53, 10.045, 10.025], [3.129, 3.769, 8.226], [1.905, 2.207, 6.454], [4.898, 5.9, 4.401], [8.433, 6.796, 6.796], [7.325, 5.895, 8.992], [10.315, 2.611, 7.259], [11.007, 0.468, 5.872], [3.511, 6.16, 6.557], [3.727, 3.841, 10.795], [1.791, 2.771, 1.505], [4.187, 0.317, 3.537], [5.208, 4.289, 2.482], [4.586, 1.813, 1.579]], "Si": [[9.126, 2.631, 1.881], [4.877, 0.257, 2.001], [7.895, 0.185, 1.153], [4.462, 0.999, 9.284], [3.917, 9.898, 4.274], [7.427, 1.586, 9.462], [8.7, 2.656, 6.922], [1.441, 0.627, 9.776], [0.498, 1.55, 6.904], [8.75, 4.029, 4.426], [7.261, 0.115, 6.679], [10.004, 7.25, 7.25], [0.633, 2.811, 0.313], [4.803, 0.197, 6.592], [4.633, 5.222, 5.93], [6.03, 5.468, 3.261], [0.168, 5.352, 5.352], [3.344, 2.785, 6.941], [10.043, 10.475, 2.277], [7.526, 5.581, 7.378], [2.019, 6.791, 0.153], [5.449, 9.284, 8.595], [3.97, 7.156, 9.749], [2.595, 4.31, 9.658], [6.956, 7.194, 9.913]]}}, "run_times": ["melt and quench on the learned potential PET-MAD-S 1.6 (with VASP's single points, to correct its pressure), 6 runs (99 to 104 atoms): 6,233 to 8,960 s each on 4 vCPUs (AMD EPYC).", "r²SCAN+rVV10 relaxation in VASP, 6 runs (99 to 104 atoms): 308 to 1,253 s each on 16 vCPUs (AMD EPYC, Intel Xeon).", "r²SCAN response to a field in VASP, 4 runs (99 to 104 atoms): 1,102 to 2,530 s each on 16 vCPUs (AMD EPYC, Intel Xeon).", "r²SCAN+rVV10 force constants in VASP, 4 runs (99 to 104 atoms): 581 to 986 s each on 16 vCPUs (AMD EPYC, Intel Xeon).", "r²SCAN+rVV10 elastic constants in VASP, 6 runs (99 to 104 atoms): 805 to 1,287 s each on 16 vCPUs (AMD EPYC, Intel Xeon).", "HSE06 levels in VASP, 4 runs (99 to 104 atoms): 145 to 332 s each on 16 vCPUs (AMD EPYC, Intel Xeon).", "r²SCAN optical spectrum in VASP, 4 runs (99 to 104 atoms): 499 to 823 s each on 16 vCPUs (AMD EPYC, Intel Xeon).", "r²SCAN response to a field in VASP (again, by damped steps, as the Born charges had missed their sum rule) (104 atoms): 3,522 s on 16 vCPUs (AMD EPYC)."]}